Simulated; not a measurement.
{"formula": "EuRuCdH6", "space_group": "F-43m", "property": "magnetic ground state among collinear orders", "method": {"name": "r²SCAN", "program": "dft", "known_error": "On compounds whose moments are Eu's in our tests, it told rightly whether a magnet has a net moment or is an antiferromagnet in 40 of 65, gave a net moment to 25 of the 51 antiferromagnets, and gave moments to all 6 that have no magnetic order. Its competing phases and elements may have used any of our builds. Put on one zero, their energies agreed within 0.13 meV per atom in nine of ten, but about one magnetic run in fifty ended in another state."}, "notes": ["The moments are spins alone, and a site's is that within a sphere whose radius is about 0.4 of its atom's shortest bond.", "r²SCAN can make the volume of a compound of divalent Eu 5% too small.", "r²SCAN puts europium's filled 4f states too high, so the real gap may be much wider than r²SCAN's."], "caution": "Some of these results are doubtful; see the notes after them.", "values": {"magnetic_order": "ferromagnetic", "kind_of_order_is_decided_in_this_method": false, "net_moment_μB_per_formula_unit": 7.0, "magnetisation_T": 0.9, "site_moments_μB": {"Eu": 6.64}, "list_of_orders": [{"order": "spins opposed in half of the Eu–Eu pairs at 5.04 Å and all at 7.13 Å", "energy_meV_per_magnetic_atom": -0.1}, {"order": "parallel spins", "energy_meV_per_magnetic_atom": 0}, {"order": "spins opposed in 2/3 of the Eu–Eu pairs at 5.04 Å and 1/3 at 7.13 Å", "energy_meV_per_magnetic_atom": 0.9}, {"order": "spins opposed in 2/3 of the Eu–Eu pairs at 5.04 Å and none at 7.13 Å", "energy_meV_per_magnetic_atom": 1.2}]}, "structure": {"cell": {"a": 7.126}, "sites": [["Eu", "4a", 0, 0, 0], ["Ru", "4c", 0.25, 0.25, 0.25], ["Cd", "4b", 0.5, 0.5, 0.5], ["H", "24g", 0.0114, 0.25, 0.25]], "relaxed_in": "r²SCAN", "starting_structure": "a calculated one, made by putting other elements into a structure from the Materials Project or the Crystallography Open Database and relaxing it with the learned potential PET-OMat"}, "ground_state": {"method": "r²SCAN", "program": "dft", "energy_above_hull_meV_per_atom": 0}, "notes_on_the_results": {"notes": ["By their coarse meshes of k-points, the list's energies can be several meV off.", "The magnetic order is undecided, since the lowest states are too close to rank with confidence. One of them has opposed spins and no net moment, and the values are for another.", "This is the lowest state found from four collinear starts. The list's distances and energies, per Eu, are from rougher runs with fewer k-points, on the structure relaxed from parallel spins. With the full k-points, and relaxed only where that promised a gain, the best other state lies within 0.1 meV per Eu of it. The gap depends on the order: in r²SCAN and on the same k-points, another state, with opposed spins and no net moment, has a gap that is 0.09 eV wider."]}}